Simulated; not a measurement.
{"series": "Capture at the levels of Hg_Ga in crystalline InGaZnO₄, with Ga and Zn ordered in rows", "what_changes": "the charge", "about": "These values are gathered from the members' own records, and the series may have further members that aren't given here. A pair of members is compared in the methods that have both. The methods disagree on it if two put it in opposite orders, each by more than any stated margin, and it's otherwise too close to tell if one is within that margin. Signs are counted likewise. A percentage is null where the mean size is within the margin. Agreement between methods doesn't show that they're right.", "quantities": [{"quantity": "the level above the valence band, in eV", "methods_and_checks": ["DFT, in supercells of 120 to 224 sites, with the screened hybrid HSE06, r²SCAN with 1/ε∞ of exact exchange (DD-r²SCAN), the middle-range hybrid HISS and plain r²SCAN. Each has its own band edges and its own curves, along the line between the two charges' minima. A small v is a vacancy. HSE06's levels passed their lab check, missing 55 measured ones, mostly in Si, Ge and GaN, by 0.13 eV on average (10% of the gap), while HISS's and r²SCAN's failed it. HSE06's differences within a host missed by 0.14 eV, nearly their own mean size, its only three in oxides were about 0.4 eV too shallow, and no gate oxide or silicon nitride was checked."], "members": [{"member": "(+1/0)", "note": "Its own record has further notes. It's outside the gap in r²SCAN.", "HSE06": 0.41, "DD-r²SCAN": 0.79, "HISS": 0.71, "r²SCAN": -0.13}, {"member": "(0/-1)", "HSE06": 1.2, "DD-r²SCAN": 1.65, "HISS": 1.53, "r²SCAN": 0.57}], "agreement": {"margin": 0.03, "all methods": {"on_each_pair's_order": {"disagree": 0}}, "DD-r²SCAN against HSE06": {"on_each_member's_sign": {"agree": 2, "disagree": 0}, "on_each_pair's_order": {"disagree": 0}, "mean_difference": 0.415, "mean_absolute_difference_as_percent_of_the_mean_size": 51.6, "mean_absolute_difference_in_changes_between_members_as_percent_of_their_mean_size": 8.9}, "HISS against HSE06": {"on_each_member's_sign": {"agree": 2, "disagree": 0}, "on_each_pair's_order": {"disagree": 0}, "mean_difference": 0.315, "mean_absolute_difference_as_percent_of_the_mean_size": 39.1, "mean_absolute_difference_in_changes_between_members_as_percent_of_their_mean_size": 3.8}, "r²SCAN against HSE06": {"on_each_pair's_order": {"disagree": 0}, "mean_difference": -0.585, "mean_absolute_difference_as_percent_of_the_mean_size": 72.7, "mean_absolute_difference_in_changes_between_members_as_percent_of_their_mean_size": 11.4}}}, {"quantity": "the mean of the two charges' relaxation energies, in eV", "methods_and_checks": ["DFT, in supercells of 120 to 224 sites, with the screened hybrid HSE06, r²SCAN with 1/ε∞ of exact exchange (DD-r²SCAN), the middle-range hybrid HISS and plain r²SCAN. Each has its own band edges and its own curves, along the line between the two charges' minima. A small v is a vacancy. These missed their lab check: 20 in HSE06, mostly in GaN, were too large by 0.17 eV on average (53% of their mean), as an offset and not a factor, though changes within a host were good to 28%."], "members": [{"member": "(+1/0)", "note": "Its own record has further notes.", "HSE06": 0.75, "DD-r²SCAN": 0.81, "HISS": 0.91, "r²SCAN": 0.41}, {"member": "(0/-1)", "note": "r²SCAN's rests on an extended curve.", "HSE06": 0.81, "DD-r²SCAN": 0.85, "HISS": 0.93, "r²SCAN": 0.63}], "agreement": {"margin": 0.03, "all methods": {"on_each_member's_sign": {"agree": 2, "disagree": 0}, "on_each_pair's_order": {"agree": 0, "disagree": 0}}, "DD-r²SCAN against HSE06": {"on_each_member's_sign": {"agree": 2, "disagree": 0}, "on_each_pair's_order": {"disagree": 0}, "mean_difference": 0.05, "mean_absolute_difference_as_percent_of_the_mean_size": 6.4, "mean_absolute_difference_in_changes_between_members_as_percent_of_their_mean_size": 33.3}, "HISS against HSE06": {"on_each_member's_sign": {"agree": 2, "disagree": 0}, "on_each_pair's_order": {"agree": 0, "disagree": 0}, "mean_absolute_difference_as_percent_of_the_mean_size": 17.9, "mean_absolute_difference_in_changes_between_members_as_percent_of_their_mean_size": 66.7}, "r²SCAN against HSE06": {"on_each_member's_sign": {"agree": 2, "disagree": 0}, "on_each_pair's_order": {"disagree": 0}, "mean_difference": -0.26, "mean_absolute_difference_as_percent_of_the_mean_size": 33.3, "mean_absolute_difference_in_changes_between_members_as_percent_of_their_mean_size": 266.7}}}, {"quantity": "the classical barrier to capturing an electron, in eV, where the level is in the gap and the curves give one under 2.5", "methods_and_checks": ["DFT, in supercells of 120 to 224 sites, with the screened hybrid HSE06, r²SCAN with 1/ε∞ of exact exchange (DD-r²SCAN), the middle-range hybrid HISS and plain r²SCAN. Each has its own band edges and its own curves, along the line between the two charges' minima. A small v is a vacancy. These missed their lab check: half of 16 in HSE06 were 0.12 to 2.3 eV where the measured activation energy is under 0.09, so a high one doesn't show that the real capture is slow."], "members": [{"member": "(+1/0)", "note": "Its own record has further notes."}, {"member": "(0/-1)"}]}, {"quantity": "the classical barrier to capturing a hole, in eV, where the level is in the gap and the curves give one under 2.5", "methods_and_checks": ["DFT, in supercells of 120 to 224 sites, with the screened hybrid HSE06, r²SCAN with 1/ε∞ of exact exchange (DD-r²SCAN), the middle-range hybrid HISS and plain r²SCAN. Each has its own band edges and its own curves, along the line between the two charges' minima. A small v is a vacancy. These missed their lab check: half of 16 in HSE06 were 0.12 to 2.3 eV where the measured activation energy is under 0.09, so a high one doesn't show that the real capture is slow."], "members": [{"member": "(+1/0)", "note": "Its own record has further notes.", "HSE06": 0.03, "DD-r²SCAN": 0.0, "HISS": 0.01}, {"member": "(0/-1)", "note": "HSE06's, DD-r²SCAN's and r²SCAN's rest on an extended curve.", "HSE06": 0.07, "r²SCAN": 0.0}]}]}